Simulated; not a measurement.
{"formula": "Y4GaSbTe2", "space_group": "P2/m", "property": "plasma frequency and Fermi velocity", "method": {"name": "r²SCAN+rVV10", "program": "The DFT code and BoltzTraP2 26.3.1", "known_error": "In our tests on 28 metals, its plasma frequencies missed the measured ones by 13% in the median and were mostly too high, most of all in the magnets Fe and FeSn, at 1.7 and 2.6 times the measured."}, "notes": ["BoltzTraP2 interpolated the bands from 1853 irreducible k-points. The sums over the Fermi surface are at 300 K, without spin–orbit coupling. The plasma frequency is Drude's, unscreened. All electrons are taken to have one mean free path λ, which isn't calculated. Correlations that make electrons heavier are left out."], "structure": {"cell": {"a": 7.517, "b": 4.247, "c": 7.557, "beta": 108.71}, "sites": [["Y", "2m", 0.2432, 0, 0.7697], ["Y", "2n", 0.2342, 0.5, 0.2293], ["Ga", "1a", 0, 0, 0], ["Sb", "1e", 0.5, 0.5, 0], ["Te", "1f", 0, 0.5, 0.5], ["Te", "1g", 0.5, 0, 0.5]], "relaxed_in": "r²SCAN+rVV10", "starting_structure": "a calculated one from the Alexandria database"}, "values": {"plasma_frequency_eV": 2.11, "rms_fermi_velocity_1e5_m_per_s": 4.4, "resistivity_times_mean_free_path_1e-16_ohm_m2": 52.8, "lowest_plasma_frequency_eV": 1.95, "highest_plasma_frequency_eV": 2.27, "resistivity_times_mean_free_path_along_best_axis_1e-16_ohm_m2": 43.8, "resistivity_times_mean_free_path_along_worst_axis_1e-16_ohm_m2": 64.0}, "ground_state": {"method": "r²SCAN+rVV10", "program": "dft", "energy_above_hull_meV_per_atom": 27, "magnetic_order": "none"}, "notes_on_the_results": {"notes": ["The plasma frequency is 2.27 eV at 12° from [10−1], 2.08 along b and 1.95 at 12° from [101], with a root mean square of 2.11. On their own k-mesh, these sums have 0.25 states per eV and atom at the Fermi level.", "The resistivity times λ is 43.8 × 10⁻¹⁶ Ω m² along b, 54.5 at 13° from a and 64.0 at 13° from the normal to the ab plane, with a harmonic mean of 52.8."]}, "run_times": {"this_property": ["r²SCAN+rVV10 single point with band energies, 7 runs (8 atoms, 224 k-points): from 11 s (bands at 100 k-points) to 49 s (bands at 1,853 k-points) on 16 vCPUs (AMD EPYC), summing to 2.5 min.", "BoltzTraP2, band interpolation and Boltzmann transport, 4 runs (8 atoms, 5 bands): from 4 s (259 irreducible k-points) to 22 s (1,853 irreducible k-points) on 4 vCPUs (Intel Xeon), summing to 37 s.", "Together these used 42 vCPU-minutes."]}}